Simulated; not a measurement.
{"formula": "Cr3Fe", "space_group": "P2/m", "property": "plasma frequency and Fermi velocity", "method": {"name": "r²SCAN", "program": "The DFT code and BoltzTraP2 26.3.1", "known_error": "In our tests on 28 metals, its plasma frequencies missed the measured ones by 13% in the median and were mostly too high, most of all in the magnets Fe and FeSn, at 1.7 and 2.6 times the measured."}, "notes": ["BoltzTraP2 interpolated the bands from 1548 irreducible k-points. The sums over the Fermi surface are at 300 K, without spin–orbit coupling. The plasma frequency is Drude's, unscreened. All electrons are taken to have one mean free path λ, which isn't calculated. Correlations that make electrons heavier are left out.", "These are the figures of the magnetic order that is given, and can change much with that order.", "The remaining notes are on the crystal's structure and ground state.", "r²SCAN puts the magnetic metals Cr, Fe and Co too low in energy beside many of their compounds, so one that has been made can seem unstable, most of all where that element is among its competing phases.", "r²SCAN can give a metal moments that are too large, or that the real one lacks, and can choose the wrong order."], "caution": "Some of these results are doubtful; see the notes after them.", "values": {"plasma_frequency_eV": 1.22, "rms_fermi_velocity_1e5_m_per_s": 2.51, "resistivity_times_mean_free_path_1e-16_ohm_m2": 114, "lowest_plasma_frequency_eV": 1.17, "highest_plasma_frequency_eV": 1.27, "resistivity_times_mean_free_path_along_best_axis_1e-16_ohm_m2": 93.3, "resistivity_times_mean_free_path_along_worst_axis_1e-16_ohm_m2": 138}, "structure": {"cell": {"a": 2.507, "b": 4.119, "c": 4.843, "beta": 99.99}, "sites": [["Cr", "1a", 0, 0, 0], ["Cr", "2n", 0.2383, 0.5, 0.7463], ["Fe", "1g", 0.5, 0, 0.5]], "relaxed_in": "r²SCAN", "starting_structure": "a calculated one from the Alexandria database"}, "ground_state": {"method": "r²SCAN", "program": "dft", "energy_above_hull_meV_per_atom": 199, "magnetic_order": "antiferromagnetic"}, "notes_on_the_results": {"notes": ["The plasma frequency is 1.27 eV at 20° from [101], 1.21 at 16° from [10−1] and 1.17 along b, with a root mean square of 1.22. On their own k-mesh, these sums have 0.11 states per eV and atom at the Fermi level.", "The resistivity times λ is 93.3 × 10⁻¹⁶ Ω m² at 30° from [101], 120 at 6° from [10−1] and 138 along b, with a harmonic mean of 114.", "In this method it has few carriers, whose number rests on a slight overlap of the bands, so these figures are only rough.", "The remaining notes are on the crystal's structure and ground state.", "Another structure of this formula, one from Alexandria in space group Cmmm, lies 23 meV per atom below the crystal."]}, "run_times": {"this_property": ["r²SCAN single point with band energies, 7 runs (8 atoms, 864 k-points, spin-polarised): from 15 s (bands at 220 k-points) to 1.7 min (bands at 516 k-points) on 16 vCPUs, summing to 4.0 min.", "BoltzTraP2, band interpolation and Boltzmann transport, 3 runs (8 atoms, 16 bands): from 7 s (220 irreducible k-points) to 18 s (1,548 irreducible k-points) on 4 vCPUs (AMD EPYC), summing to 33 s.", "Together these used 66 vCPU-minutes."]}}